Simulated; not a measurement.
{"material": "amorphous Zr₀.₇Al₀.₃O₁.₈₅ on monolayer WS₂", "family": "amorphous insulators on monolayer channels", "design": {"channel": "WS2", "host": "Zr", "guest": "Al", "share": 0.3, "nitrogen": 0}, "what": "one periodic stack of amorphous Zr₀.₇Al₀.₃O₁.₈₅ and monolayer WS₂, with two interfaces", "formula": "Al12W12Zr28H8O78S24", "method": "A stack is periodic, with one perfect trigonal prismatic sheet of 12 formula units between the two faces of a film of the insulator. The film was melted and quenched alone by the learned potential PET-MAD, with every mass set to 25 u, and four hydrogens on each face, which extra anions balance (two H₂O in an oxide). Restraints kept it within 21 Å, the anions apart, and each hydrogen on an anion near its face. That potential, with D3's dispersion, laid the sheet on the film and set the stack's height. Then r²SCAN+rVV10 relaxed its atoms for up to about eight steps at Γ, and r²SCAN at one other k-point lined up the sheet and the film's middle by the potentials at their atoms. The insulator's edges are medians over 6 cells of the glass alone, which PET-MAD quenched and r²SCAN relaxed. They are from PBE0 with 1/ε∞ of exact exchange, in one snapshot of PET-MAD's zero-point and 300 K vibrations. The sheet is cut from the 2H crystal, as r²SCAN+rVV10 relaxes that. Its edges are the free sheet's in HSE06, each moved as spin–orbit coupling moves r²SCAN's. The code is our DFT code, but for the crystal, the spin–orbit shifts and the glass's ε∞, which are VASP's.", "check_against_measurements": {"summary": "This method failed its check, against 20 barriers for holes by photoemission on MoS₂ and WS₂ of one or more layers. A change of insulator was 1.31 eV off (root mean square), where 0.5 was allowed and predicting no change gives 1.28. The values were 1.0 eV off, and the worst, one each of TiO₂ and ZnO, 2.5 eV. Three changes of channel on silica were 0.95 eV off, against 0.57. Six conduction edges by internal photoemission were from 0.4 eV too low to 1.4 eV too high. These figures are from before hydrogen was tethered to the anions in the melt. The channel's gap, which the barrier for electrons subtracts, is unchecked, as are the density, the permittivity and the bonds.", "properties": {}}, "caveats": ["The barriers rest on the dipoles of the film's faces, which the potential and the assumed amount of hydrogen set, and the standard errors leave that out. The potential feels no long-range field, and nothing keeps a film unpolarised. So a stack's barriers are for the film's middle, between faces whose own can differ by 2 eV. An insulator that is grown on a sheet may meet it quite differently, and its screening of the sheet's gap isn't included.", "A stack has a gap if r²SCAN gives it over 0.3 eV at its one k-point. The others are averaged in, and the mean is unsound if they are the majority.", "By our own rule, a cell is partly crystallised if its cations' strongest Bragg peak is over half a perfect crystal's. Glassy ones have 0.15 to 0.4 of it, and some lie between.", "The hybrid's gaps of these glasses can miss those of real films by about 2 eV either way. Silica's is 9.9 eV against a measured 8.9 (Afanas'ev and Stesmans, 2000).", "The quick quench leaves defects in some films, such as molecules of water, or silicon with under four anions."], "against_photoemission": "This very pair wasn't compared. In the check's ZrO₂ on monolayer WS₂, the barrier for holes is 0.57 eV below one group's measured value. This design may miss by another amount.", "this_stack": {"electron_barrier_ev": 2.131, "hole_barrier_ev": 1.81, "r2scan_gap_at_one_k_point_ev": 2.474}, "mean_of_all_stacks": {"electron_barrier_ev": 1.855, "hole_barrier_ev": 2.085, "percent_with_a_gap": 100.0}, "partly_crystallised": false, "strongest_bragg_peak_of_the_cations": 0.224, "closest_pair_across_without_hydrogen": {"atoms": "S–O", "angstrom": 2.87}, "hydrogens_on_no_anion": 0, "oxygens_with_two_or_more_hydrogens": 1, "quench_ps": 14.1, "structure_from_learned_potential": {"lattice_angstrom": [[10.97, 0.0, 0.0], [-5.485, 9.5, 0.0], [0.0, 0.0, 26.458]], "sites_fractional": [["W", 0.1636, 0.6629, 0.0499], ["S", 0.829, 0.3298, 0.9904], ["S", 0.8287, 0.3285, 0.1087], ["W", 0.3301, 0.9961, 0.0491], ["S", 0.9954, 0.6612, 0.9917], ["S", 0.9967, 0.6636, 0.1087], ["W", 0.1626, 0.1634, 0.0488], ["S", 0.8297, 0.8294, 0.9906], ["S", 0.8298, 0.8303, 0.1086], ["W", 0.3294, 0.496, 0.0492], ["S", 0.9952, 0.1629, 0.9899], ["S", 0.9963, 0.1632, 0.1081], ["W", 0.4965, 0.8296, 0.0496], ["S", 0.1628, 0.4969, 0.9904], ["S", 0.1628, 0.496, 0.1084], ["W", 0.4956, 0.3296, 0.0487], ["S", 0.163, 0.9953, 0.9903], ["S", 0.1637, 0.9973, 0.1079], ["W", 0.6627, 0.6636, 0.0498], ["S", 0.3298, 0.3299, 0.9897], ["S", 0.3295, 0.3293, 0.1079], ["W", 0.8292, 0.9963, 0.0493], ["S", 0.4965, 0.6632, 0.9904], ["S", 0.4954, 0.6625, 0.1085], ["W", 0.6632, 0.163, 0.0492], ["S", 0.3298, 0.829, 0.9905], ["S", 0.3301, 0.8309, 0.1085], ["W", 0.8291, 0.4949, 0.0501], ["S", 0.4966, 0.1623, 0.99], ["S", 0.496, 0.1644, 0.1072], ["W", 0.9958, 0.8296, 0.0497], ["S", 0.6643, 0.4978, 0.9911], ["S", 0.6614, 0.4952, 0.1084], ["W", 0.9957, 0.3295, 0.0493], ["S", 0.6624, 0.9961, 0.9903], ["S", 0.6628, 0.9971, 0.1085], ["Al", 0.3017, 0.6669, 0.7612], ["O", 0.6478, 0.971, 0.4344], ["O", 0.1237, 0.8049, 0.8907], ["Zr", 0.265, 0.0427, 0.7398], ["Zr", 0.2546, 0.2599, 0.5519], ["O", 0.0222, 0.3169, 0.3124], ["Zr", 0.7303, 0.5658, 0.6712], ["Al", 0.5535, 0.2905, 0.7476], ["O", 0.1644, 0.8886, 0.4105], ["O", 0.6765, 0.7145, 0.7085], ["Zr", 0.4864, 0.2141, 0.4783], ["O", 0.5729, 0.8384, 0.5945], ["Zr", 0.1488, 0.3223, 0.7645], ["O", 0.1992, 0.8164, 0.3244], ["O", 0.3009, 0.0991, 0.2763], ["O", 0.0189, 0.4869, 0.6149], ["Zr", 0.7041, 0.9087, 0.7243], ["O", 0.7397, 0.694, 0.6112], ["O", 0.9431, 0.6583, 0.447], ["O", 0.3174, 0.4738, 0.5699], ["O", 0.377, 0.655, 0.3189], ["O", 0.303, 0.3512, 0.2986], ["O", 0.4759, 0.7666, 0.7327], ["O", 0.5621, 0.49, 0.3735], ["O", 0.8071, 0.0241, 0.5256], ["O", 0.1805, 0.9141, 0.7938], ["O", 0.4485, 0.0153, 0.6038], ["O", 0.5323, 0.3326, 0.8897], ["O", 0.7558, 0.0154, 0.7872], ["O", 0.6259, 0.9886, 0.6741], ["O", 0.9991, 0.0692, 0.2975], ["O", 0.676, 0.2603, 0.7795], ["O", 0.1505, 0.7432, 0.5208], ["O", 0.0009, 0.7296, 0.6084], ["O", 0.5158, 0.4848, 0.6424], ["Al", 0.8376, 0.379, 0.595], ["Zr", 0.8963, 0.9455, 0.3722], ["O", 0.8732, 0.0316, 0.6789], ["O", 0.8558, 0.4881, 0.3572], ["Zr", 0.4636, 0.5527, 0.71], ["O", 0.4114, 0.8457, 0.3911], ["O", 0.4152, 0.1956, 0.791], ["O", 0.1662, 0.1217, 0.3667], ["O", 0.3252, 0.5157, 0.7731], ["Zr", 0.5324, 0.6292, 0.5845], ["O", 0.3299, 0.2829, 0.4724], ["O", 0.403, 0.9955, 0.8669], ["Zr", 0.545, 0.1879, 0.8513], ["Al", 0.1272, 0.2375, 0.3224], ["O", 0.5894, 0.6093, 0.516], ["O", 0.732, 0.221, 0.3725], ["Zr", 0.2878, 0.0191, 0.3557], ["O", 0.9806, 0.3233, 0.7493], ["O", 0.0346, 0.2566, 0.8349], ["O", 0.9127, 0.6284, 0.7055], ["O", 0.1989, 0.3744, 0.3851], ["Zr", 0.1959, 0.4685, 0.6319], ["Zr", 0.1018, 0.7433, 0.6776], ["O", 0.4721, 0.6383, 0.422], ["Zr", 0.36, 0.875, 0.5429], ["O", 0.9363, 0.1695, 0.4075], ["Zr", 0.1009, 0.8763, 0.4821], ["Zr", 0.6142, 0.012, 0.3605], ["Al", 0.8544, 0.4859, 0.4747], ["O", 0.7317, 0.2018, 0.8685], ["O", 0.9117, 0.8207, 0.5203], ["O", 0.2602, 0.7143, 0.8161], ["Zr", 0.1436, 0.2133, 0.4366], ["O", 0.8865, 0.4978, 0.5412], ["Zr", 0.6397, 0.6065, 0.4447], ["O", 0.6432, 0.18, 0.4958], ["O", 0.7328, 0.9438, 0.3349], ["Zr", 0.4232, 0.8348, 0.6603], ["Zr", 0.7977, 0.1502, 0.4712], ["Al", 0.2833, 0.7254, 0.3473], ["O", 0.3415, 0.0031, 0.4931], ["Al", 0.9031, 0.8041, 0.5852], ["Zr", 0.0852, 0.11, 0.6594], ["O", 0.4608, 0.1847, 0.6961], ["O", 0.1047, 0.9371, 0.6811], ["O", 0.9107, 0.3692, 0.454], ["O", 0.0081, 0.9985, 0.4486], ["O", 0.5894, 0.4597, 0.7324], ["O", 0.2424, 0.3814, 0.6908], ["O", 0.7041, 0.3863, 0.6311], ["O", 0.5354, 0.1131, 0.2089], ["Zr", 0.9667, 0.3713, 0.3732], ["Zr", 0.3919, 0.5151, 0.3574], ["O", 0.9358, 0.8073, 0.3402], ["Zr", 0.6413, 0.3537, 0.3623], ["O", 0.7869, 0.2037, 0.593], ["O", 0.9416, 0.9807, 0.5958], ["O", 0.0977, 0.2605, 0.6093], ["Al", 0.4822, 0.1407, 0.266], ["Al", 0.0565, 0.6316, 0.5713], ["O", 0.2805, 0.1776, 0.6218], ["O", 0.4715, 0.028, 0.3153], ["O", 0.4033, 0.6341, 0.6491], ["Al", 0.9676, 0.0162, 0.5206], ["O", 0.5708, 0.3061, 0.294], ["O", 0.3093, 0.8969, 0.7031], ["Zr", 0.8259, 0.2124, 0.8042], ["O", 0.458, 0.1757, 0.3986], ["O", 0.4635, 0.2778, 0.5502], ["O", 0.1461, 0.147, 0.7375], ["O", 0.7633, 0.7878, 0.4181], ["O", 0.4367, 0.785, 0.5032], ["Al", 0.2573, 0.8574, 0.8383], ["O", 0.2452, 0.7347, 0.6075], ["O", 0.0692, 0.2173, 0.5068], ["O", 0.1998, 0.6293, 0.7035], ["Zr", 0.4824, 0.2096, 0.6206], ["Zr", 0.765, 0.0211, 0.6067], ["O", 0.1474, 0.0439, 0.5322], ["Al", 0.4903, 0.8019, 0.4416], ["Zr", 0.0093, 0.696, 0.372], ["O", 0.1263, 0.5872, 0.3751], ["O", 0.6742, 0.4248, 0.4528], ["H", 0.3506, 0.3048, 0.2846], ["H", 0.2188, 0.0408, 0.2563], ["H", 0.511, 0.0203, 0.1981], ["H", 0.9257, 0.0734, 0.2791], ["H", 0.1471, 0.8769, 0.9166], ["H", 0.0477, 0.2274, 0.8678], ["H", 0.0777, 0.7153, 0.9082], ["H", 0.5761, 0.402, 0.9157]]}, "structure_after_r2scan": {"lattice_angstrom": [[10.97, 0.0, 0.0], [-5.485, 9.5, 0.0], [0.0, 0.0, 26.458]], "sites_fractional": [["W", 0.1577, 0.6613, 0.0525], ["S", 0.8233, 0.3281, 0.9927], ["S", 0.8228, 0.3267, 0.1117], ["W", 0.3243, 0.9948, 0.0516], ["S", 0.9895, 0.6594, 0.9938], ["S", 0.9903, 0.6612, 0.1117], ["W", 0.1571, 0.1619, 0.0514], ["S", 0.8237, 0.8281, 0.9927], ["S", 0.8238, 0.8286, 0.1115], ["W", 0.3236, 0.4946, 0.0518], ["S", 0.9898, 0.1619, 0.9924], ["S", 0.9908, 0.1615, 0.111], ["W", 0.4907, 0.8282, 0.052], ["S", 0.1568, 0.495, 0.9927], ["S", 0.1572, 0.4942, 0.1115], ["W", 0.4896, 0.3278, 0.0511], ["S", 0.1567, 0.9937, 0.9925], ["S", 0.1576, 0.9955, 0.1109], ["W", 0.6573, 0.6621, 0.0522], ["S", 0.3233, 0.3286, 0.9919], ["S", 0.3236, 0.3276, 0.1108], ["W", 0.8237, 0.9947, 0.0518], ["S", 0.4907, 0.6616, 0.9927], ["S", 0.4901, 0.6612, 0.1113], ["W", 0.6566, 0.1614, 0.0518], ["S", 0.3242, 0.8273, 0.9928], ["S", 0.3246, 0.8291, 0.1115], ["W", 0.8232, 0.4934, 0.0526], ["S", 0.4904, 0.1607, 0.992], ["S", 0.4896, 0.1628, 0.1103], ["W", 0.9898, 0.8278, 0.0522], ["S", 0.6585, 0.4962, 0.9932], ["S", 0.6555, 0.4937, 0.1112], ["W", 0.9899, 0.3282, 0.052], ["S", 0.6569, 0.9947, 0.9925], ["S", 0.6573, 0.9952, 0.1112], ["Al", 0.3024, 0.6686, 0.7606], ["O", 0.6489, 0.9686, 0.4342], ["O", 0.1246, 0.7995, 0.8903], ["Zr", 0.266, 0.043, 0.7386], ["Zr", 0.256, 0.2617, 0.5515], ["O", 0.0228, 0.3185, 0.3118], ["Zr", 0.7301, 0.5691, 0.6693], ["Al", 0.5545, 0.2915, 0.746], ["O", 0.1685, 0.8901, 0.4102], ["O", 0.6784, 0.7161, 0.7077], ["Zr", 0.4865, 0.2125, 0.4778], ["O", 0.5698, 0.843, 0.5917], ["Zr", 0.1535, 0.3234, 0.7636], ["O", 0.2003, 0.8151, 0.3243], ["O", 0.3052, 0.1002, 0.2745], ["O", 0.0186, 0.4882, 0.6152], ["Zr", 0.7052, 0.9092, 0.724], ["O", 0.739, 0.7, 0.6102], ["O", 0.9452, 0.6579, 0.4464], ["O", 0.3171, 0.4742, 0.5701], ["O", 0.3758, 0.6523, 0.3179], ["O", 0.3033, 0.3505, 0.2972], ["O", 0.4767, 0.7684, 0.7324], ["O", 0.5646, 0.4889, 0.3726], ["O", 0.8098, 0.026, 0.5246], ["O", 0.1809, 0.9207, 0.7945], ["O", 0.4466, 0.0147, 0.6042], ["O", 0.5343, 0.3333, 0.8901], ["O", 0.7576, 0.0209, 0.7861], ["O", 0.6276, 0.9881, 0.6731], ["O", 0.0004, 0.0713, 0.2969], ["O", 0.6783, 0.2632, 0.7778], ["O", 0.1528, 0.7446, 0.5208], ["O", 0.9973, 0.7271, 0.6077], ["O", 0.5174, 0.4882, 0.6408], ["Al", 0.8378, 0.3797, 0.5948], ["Zr", 0.897, 0.9472, 0.3721], ["O", 0.8724, 0.0281, 0.6775], ["O", 0.8567, 0.4886, 0.3562], ["Zr", 0.4645, 0.555, 0.7094], ["O", 0.4129, 0.8429, 0.3906], ["O", 0.4176, 0.1976, 0.7898], ["O", 0.1675, 0.1236, 0.3661], ["O", 0.3272, 0.5189, 0.7733], ["Zr", 0.531, 0.6319, 0.5829], ["O", 0.3338, 0.2868, 0.4712], ["O", 0.4059, 0.998, 0.8658], ["Zr", 0.5477, 0.1905, 0.8498], ["Al", 0.128, 0.2392, 0.322], ["O", 0.5903, 0.6093, 0.5152], ["O", 0.7327, 0.2198, 0.3739], ["Zr", 0.2865, 0.019, 0.3545], ["O", 0.9852, 0.3225, 0.7468], ["O", 0.0374, 0.2591, 0.8335], ["O", 0.9117, 0.6268, 0.7046], ["O", 0.2014, 0.3751, 0.384], ["Zr", 0.1968, 0.4707, 0.6325], ["Zr", 0.1001, 0.7396, 0.6767], ["O", 0.4734, 0.636, 0.4209], ["Zr", 0.3634, 0.8729, 0.543], ["O", 0.9391, 0.1699, 0.4064], ["Zr", 0.1045, 0.8776, 0.4816], ["Zr", 0.6138, 0.0109, 0.3605], ["Al", 0.8561, 0.4855, 0.4739], ["O", 0.7358, 0.2094, 0.8669], ["O", 0.9141, 0.8217, 0.5191], ["O", 0.2585, 0.7172, 0.8149], ["Zr", 0.1468, 0.2154, 0.436], ["O", 0.888, 0.4973, 0.5406], ["Zr", 0.6409, 0.6048, 0.4439], ["O", 0.646, 0.181, 0.4948], ["O", 0.7337, 0.946, 0.3341], ["Zr", 0.4244, 0.8376, 0.66], ["Zr", 0.7989, 0.1503, 0.4699], ["Al", 0.2838, 0.7236, 0.3471], ["O", 0.3449, 0.0018, 0.493], ["Al", 0.9027, 0.804, 0.5837], ["Zr", 0.0837, 0.1056, 0.6578], ["O", 0.4616, 0.1825, 0.6953], ["O", 0.1068, 0.9349, 0.6799], ["O", 0.9135, 0.3698, 0.4531], ["O", 0.0109, 0.0003, 0.448], ["O", 0.5891, 0.4599, 0.7303], ["O", 0.2509, 0.3885, 0.6908], ["O", 0.7032, 0.3876, 0.6299], ["O", 0.5422, 0.1019, 0.2106], ["Zr", 0.9671, 0.372, 0.3725], ["Zr", 0.3943, 0.5139, 0.3559], ["O", 0.9449, 0.8147, 0.3405], ["Zr", 0.6421, 0.3521, 0.3617], ["O", 0.7858, 0.2039, 0.5933], ["O", 0.9441, 0.9817, 0.5942], ["O", 0.0976, 0.2621, 0.6103], ["Al", 0.486, 0.1385, 0.2657], ["Al", 0.0573, 0.632, 0.5707], ["O", 0.2814, 0.1786, 0.621], ["O", 0.4704, 0.0266, 0.3159], ["O", 0.4065, 0.6382, 0.6482], ["Al", 0.9704, 0.0174, 0.5194], ["O", 0.5762, 0.3046, 0.2931], ["O", 0.3083, 0.8936, 0.704], ["Zr", 0.8303, 0.2183, 0.8026], ["O", 0.4572, 0.1742, 0.398], ["O", 0.4633, 0.2773, 0.5493], ["O", 0.148, 0.148, 0.7349], ["O", 0.7639, 0.7862, 0.4169], ["O", 0.4335, 0.7779, 0.5021], ["Al", 0.2585, 0.8615, 0.8376], ["O", 0.2442, 0.7335, 0.6073], ["O", 0.0726, 0.2184, 0.5066], ["O", 0.1993, 0.6264, 0.703], ["Zr", 0.4831, 0.2104, 0.6198], ["Zr", 0.7651, 0.0215, 0.6056], ["O", 0.1511, 0.0456, 0.5312], ["Al", 0.4911, 0.7989, 0.441], ["Zr", 0.0107, 0.6961, 0.3714], ["O", 0.1272, 0.5872, 0.3754], ["O", 0.6758, 0.4241, 0.452], ["H", 0.3481, 0.3019, 0.2827], ["H", 0.2251, 0.048, 0.2528], ["H", 0.5332, 0.0108, 0.207], ["H", 0.9268, 0.0745, 0.2782], ["H", 0.1392, 0.8683, 0.9164], ["H", 0.0514, 0.2328, 0.8667], ["H", 0.086, 0.7089, 0.9068], ["H", 0.5972, 0.4173, 0.9082]]}, "definitions": "The barrier for holes is the channel's valence edge less the insulator's, and that for electrons is the insulator's conduction edge less the channel's. By our own rule, the glass's valence edge passes over one filled level for every 20 anions, which in oxides usually puts it 0.2 to 0.7 eV under the highest, and with nitrogen can put it further. Its conduction edge passes over up to as many empty levels that are spread over fewer than ten atoms.", "run_times": ["r²SCAN and HSE06 on the channel in our DFT code, 2 runs (3 to 12 atoms): 22 to 28 s each on 16 vCPUs (AMD EPYC, Intel Xeon).", "melt, quench and vibrations of the glass with PET-MAD, 6 runs (114 atoms): 1,701 to 1,749 s each on 4 vCPUs (AMD EPYC).", "r²SCAN relaxation of the glass in our DFT code, 6 runs (114 atoms): 88 to 669 s each on 16 vCPUs (AMD EPYC).", "levels of the glass in our DFT code, once with HSE06 and twice with dielectric-dependent PBE0, 6 runs (114 atoms): 209 to 320 s each on 16 vCPUs (AMD EPYC).", "melt and quench of the film with PET-MAD, 16 runs (126 atoms): 695 to 2,047 s each on 4 vCPUs (AMD EPYC, Intel Xeon).", "relaxation of the sheet on the film with PET-MAD and D3, 16 runs (162 atoms): 401 to 667 s each on 4 vCPUs (AMD EPYC).", "r²SCAN+rVV10 relaxation of the stack in our DFT code, 16 runs (162 atoms): 51 to 120 s each on 16 vCPUs (AMD EPYC, Intel Xeon)."]}